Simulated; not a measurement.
{"formula": "YSc2Ru3", "space_group": "P4/mmm", "property": "relaxed structure and formation energy", "method": {"name": "r²SCAN", "program": "dft", "known_error": "On alloys and other crystals with few anions or none in our tests, it missed measured formation enthalpies by 0.05 eV per atom and volumes by 1.5% on average. Its competing phases and elements may have used any of our builds. Put on one zero, their energies agreed within 0.13 meV per atom in nine of ten, but about one magnetic run in fifty ended in another state."}, "notes": ["A learned potential took the relaxation's first steps, and DFT finished it. No distortion of lower symmetry was looked for, except any that an order of spins or orbitals brings, so the crystal may be unstable against one.", "The hull is built from a list of measured and predicted phases of these elements, in the same method. Most of those were relaxed by a learned potential and then loosely by DFT, which in a few left the potential's cell as it was.", "In our tests the cohesive energies of 22 transition metals missed by 0.4 eV per atom on average, and a compound carries its elements' errors in proportion.", "The states at the Fermi level are averaged over about 0.1 eV.", "A label such as Ru1 counts that element's sites, in the structure's order.", "The formation energy is relative to hcp Y (ferromagnetic in r²SCAN, unlike the real metal; the moments lower that metal by about 40 meV per Y atom), hcp Sc (ferromagnetic in r²SCAN, unlike the real metal; the moments lower that metal by about 40 meV per Sc atom) and hcp Ru.", "Our list of phases has no other structure of this formula, so none was compared."], "structure": {"cell": {"a": 3.258, "c": 9.786}, "sites": [["Y", "1a", 0, 0, 0], ["Sc", "2g", 0, 0, 0.3389], ["Ru", "1d", 0.5, 0.5, 0.5], ["Ru", "2h", 0.5, 0.5, 0.1804]], "relaxed_in": "r²SCAN", "before_relaxation": {"source": "a calculated one from the Alexandria database", "space_group": "P4/mmm", "cell": {"a": 3.285, "c": 9.794}, "sites": [["Y", "1a", 0, 0, 0], ["Sc", "2g", 0, 0, 0.3392], ["Ru", "1d", 0.5, 0.5, 0.5], ["Ru", "2h", 0.5, 0.5, 0.1811]]}}, "values": {"formation_energy_eV_per_atom": -0.447, "energy_above_hull_meV_per_atom": 34, "cohesive_energy_eV_per_atom": 5.62, "band_gap_eV": 0.0, "states_at_fermi_level_per_eV_per_atom": 0.77, "unenhanced_sommerfeld_coefficient_mJ_per_K2_per_mol_of_atoms": 1.81, "density_g_per_cm3": 7.71, "volume_Å3_per_atom": 17.31, "magnetic_order": "none", "dimensions_of_bonding": 3, "is_polar": false, "nearest_neighbours_Å": {"Sc–Ru": 2.78, "Y–Ru": 2.9}, "neighbours": {"Y": "8 Ru at 2.90 Å, 4 Y at 3.26 Å and 2 Sc at 3.32 Å", "Sc": "8 Ru (4 at 2.78 and 4 at 2.79 Å), 5 Sc (1 at 3.15 and 4 at 3.26 Å) and 1 Y at 3.32 Å", "Ru1": "8 Sc at 2.79 Å and 6 Ru (2 at 3.13 and 4 at 3.26 Å)", "Ru2": "4 Sc at 2.78 Å, 4 Y at 2.90 Å and 5 Ru (1 at 3.13 and 4 at 3.26 Å)"}, "lowest_mixture_of_other_formulas": [{"formula": "ScRu", "space_group": "Pm-3m", "share_of_atoms": 0.667, "formation_energy_eV_per_atom": -0.559, "structure_is_from": "the Materials Project"}, {"formula": "Y3Ru2", "space_group": "I4/mmm", "share_of_atoms": 0.208, "formation_energy_eV_per_atom": -0.331, "structure_is_by_analogy": true}, {"formula": "YRu2", "space_group": "P6_3/mmc", "share_of_atoms": 0.125, "formation_energy_eV_per_atom": -0.314, "structure_is_from": "the Materials Project"}], "energy_above_that_mixture_meV_per_atom": 34}, "notes_on_the_results": {"notes": ["No lower state came from starting with parallel or opposed spins."]}, "run_times": {"relaxation_and_ground_state": ["The learned potential PET-MAD, first guess at the structure, which DFT may not use (6 atoms): 15 s on 4 vCPUs (Intel Xeon).", "r²SCAN single point, 14 runs: from 6 s (6 atoms, 384 k-points, light settings) to 27 s (12 atoms, 200 k-points, spin-polarised, light settings) on 4 vCPUs (AMD EPYC), summing to 3.0 min.", "r²SCAN relaxation (6 atoms, 384 k-points, 4 steps): 16 s on 4 vCPUs (AMD EPYC).", "r²SCAN single point with band energies (6 atoms, 432 k-points, bands at 205 k-points): 13 s on 4 vCPUs (AMD EPYC).", "Together these used 15 vCPU-minutes."]}}